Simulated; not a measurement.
{"formula": "NbFe4Co", "space_group": "F-43m", "property": "relaxed structure and formation energy", "method": {"name": "r²SCAN", "program": "dft", "known_error": "On magnetic metals in our tests, it missed measured formation enthalpies by 0.08 eV per atom and volumes by 2% on average. Its competing phases and elements may have used any of our builds. Put on one zero, their energies agreed within 0.13 meV per atom in nine of ten, but about one magnetic run in fifty ended in another state."}, "notes": ["A learned potential took the relaxation's first steps, and DFT finished it. No distortion of lower symmetry was looked for, except any that an order of spins or orbitals brings, so the crystal may be unstable against one.", "The hull is built from a list of measured and predicted phases of these elements, in the same method. Most of those were relaxed by a learned potential and then loosely by DFT, which in a few left the potential's cell as it was.", "In our tests the cohesive energies of 22 transition metals missed by 0.4 eV per atom on average, and a compound carries its elements' errors in proportion.", "The states at the Fermi level are averaged over about 0.1 eV.", "The formation energy is relative to bcc Nb, ferromagnetic bcc Fe and ferromagnetic fcc Co (lower in r²SCAN than its usual form).", "Our list of phases has no other structure of this formula, so none was compared.", "r²SCAN puts the magnetic metals Cr, Fe and Co too low in energy beside many of their compounds, so one that has been made can seem unstable, most of all where that element is among its competing phases. In our tests, the formation energies of CoSb, Co₂P, Zr₂Co, HfCo₂, FeGe, FeSi and Cr₃Si lay about 0.1 to 0.2 eV per atom above measured ones, but those of Pt's alloys with Cr or Fe (CrPt₃, FePt, FePt₃ and Fe₃Pt) lay about as far below.", "r²SCAN can give a metal moments that are too large, or that the real one lacks, and can choose the wrong order."], "values": {"formation_energy_eV_per_atom": 0.056, "energy_above_hull_meV_per_atom": 155, "cohesive_energy_eV_per_atom": 4.91, "band_gap_eV": 0.0, "states_at_fermi_level_per_eV_per_atom": 1.05, "unenhanced_sommerfeld_coefficient_mJ_per_K2_per_mol_of_atoms": 2.48, "density_g_per_cm3": 8.24, "volume_Å3_per_atom": 12.6, "magnetic_order": "ferrimagnetic", "kind_of_order_is_decided_in_this_method": true, "net_moment_μB_per_formula_unit": 9.94, "dimensions_of_bonding": 3, "is_polar": false, "nearest_neighbours_Å": {"Fe–Fe": 2.37, "Fe–Co": 2.78, "Nb–Fe": 2.78}, "neighbours": {"Nb": "12 Fe at 2.78 Å and 4 Co at 2.91 Å", "Fe": "6 Fe (3 at 2.37 and 3 at 2.38 Å), 3 Co at 2.78 Å and 3 Nb at 2.78 Å [icosahedron]", "Co": "12 Fe at 2.78 Å and 4 Nb at 2.91 Å"}, "lowest_mixture_of_other_formulas": [{"formula": "Fe5Co2", "space_group": "R-3m", "share_of_atoms": 0.454, "formation_energy_eV_per_atom": -0.146, "structure_is_from": "Alexandria"}, {"formula": "Nb6Fe7", "space_group": "R-3m", "share_of_atoms": 0.361, "formation_energy_eV_per_atom": -0.033, "structure_is_from": "the Materials Project"}, {"formula": "Fe4Co", "space_group": "I4/mmm", "share_of_atoms": 0.185, "formation_energy_eV_per_atom": -0.109, "structure_is_from": "Alexandria"}], "energy_above_that_mixture_meV_per_atom": 155}, "structure": {"cell": {"a": 6.713}, "sites": [["Nb", "4a", 0, 0, 0], ["Fe", "16e", 0.6248, 0.6248, 0.6248], ["Co", "4c", 0.25, 0.25, 0.25]], "relaxed_in": "r²SCAN", "before_relaxation": {"source": "a calculated one from the Alexandria database", "space_group": "F-43m", "cell": {"a": 6.662}, "sites": [["Nb", "4a", 0, 0, 0], ["Fe", "16e", 0.6247, 0.6247, 0.6247], ["Co", "4c", 0.25, 0.25, 0.25]]}}, "run_times": {"relaxation_and_ground_state": ["The learned potential PET-OMat, first guess at the structure, which DFT may not use (6 atoms): 11 s on 4 vCPUs (AMD EPYC).", "r²SCAN single point, 2 runs (6 atoms, spin-polarised): 13 s (5×5×5 k-mesh) and 18 s (432 k-points, light settings) on 4 vCPUs.", "r²SCAN relaxation (6 atoms, 8×8×8 k-mesh, spin-polarised, 7 steps): 18 s on 4 vCPUs (Intel Xeon).", "r²SCAN relaxation (12 atoms, 256 k-points, spin-polarised, 9 steps): 53 s on 16 vCPUs (AMD EPYC).", "r²SCAN single point, 12 runs: from 6 s (6 atoms, 432 k-points, light settings) to 31 s (12 atoms, 216 k-points, spin-polarised, light settings) on 4 vCPUs, summing to 3.4 min.", "r²SCAN single point, 3 runs (12 atoms, spin-polarised): from 10 s (216 k-points, light settings) to 43 s (600 k-points) on 16 vCPUs (AMD EPYC), summing to 64 s.", "r²SCAN single point with band energies (6 atoms, 11×11×11 k-mesh, bands at 108 k-points, spin-polarised): 28 s on 4 vCPUs (Intel Xeon).", "Together these used 51 vCPU-minutes."]}}